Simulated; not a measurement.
{"material": "Ti₃Ir on 3C-SiC(001)", "family": "contacts to silicon carbide", "design": {"semiconductor": "3C-SiC", "face": "(001)", "contact": "Ti3Ir"}, "name": "Ti₃Ir on 3C-SiC(001)", "semiconductor": "3C-SiC", "semiconductor_face": "(001)", "contact": "Ti3Ir", "contact_structure": "relaxed from COD 1537950", "contact_space_group": "Pm-3n", "spin": "none, so any magnetic order is left out", "terminating_element": null, "segregated_element": null, "method": "Periodic cells of alternating semiconductor and contact, each with two interfaces and its own orientation of the contact, which takes the strain. The learned potential PET-MAD chose each cell's endings and arrangement. Our DFT code then relaxed all but the semiconductor's middle in r²SCAN (PAW, 480 eV). A barrier joins r²SCAN's Fermi level to the bulk's HSE06 band edges through the electrostatic potential in that middle, with spin–orbit coupling in the valence edge. It and the interface energy are means of the cell's two interfaces. The interface energy is against the bulk semiconductor and the strained contact, whose strain energy is the learned potential's, at the chemical potentials given, which are in the middle of any range that is left free, and against the pure element for any added atoms. That with no reservoir has each cell at the potentials that favour it least, of those that the two crystals allow. A relaxation has settled once its forces are under 0.12 eV/Å and the next step promises under 0.03 eV, or once they are under 0.35 eV/Å and two steps have gained under 0.03 eV.", "check_against_measurements": {"summary": "This method failed its comparison with measurements on such contacts. Against 8 published barriers of cleanly laid or reacted contacts on bare 6H-SiC, it was 0.39 eV off (root mean square), and 0.18 eV too high on average. Seven more, on oxygen-covered 3C-SiC, were 0.71 eV too low. Over all 15, the difference between two contacts was 0.51 eV off, which is worse than the 0.41 eV of predicting none, and had the right sign in only 12 of 23 pairs that differ by 0.2 eV or more. Most compounds, and interface energies, are unchecked. The calculated gaps are 0.11 to 0.14 eV under the measured ones in Hara's thesis (Kyoto University). So these values are this method's, and aren't known to be a real contact's.", "properties": {}}, "notes": ["with one cell, the barrier is that of the arrangement found, and another search could give a different one", "every interface is clean and at 0 K; the search lets the outer 3 to 4 Å of each crystal mix, which for a reactive metal can take up most or all of the contact, as that may be only 11 Å thick", "the search is short and can miss the lowest arrangement, and the barriers have no image lowering or band bending", "the k-mesh is shifted to leave out the zone's centre, so states at a band's very edge aren't sampled; a negative barrier means that the Fermi level lies in the band, and its size is rough", "VASP supplied the band edges' small steps from the k-mesh to the true extrema, and the spin–orbit shift"], "caution": "Some of these results are doubtful; see the notes after them.", "electron_barrier_eV": 0.23, "hole_barrier_eV": 1.99, "hse06_band_gap_eV": 2.22, "interface_energy_J_per_m2": 1.37, "interface_energy_with_no_reservoir_J_per_m2": 1.49, "values_are": "means over the cells", "cells_without_a_result": 0, "barrier_standard_error_eV": 0.31, "barrier_standard_error_is": "from the difference between a cell's two interfaces", "chemical_potentials_against_the_elements_eV": {"Si": -0.36, "C": -0.36, "Ti": -0.41, "Ir": -1.24}, "cells": [{"contact_face": "(100)", "contact_strains_percent": [-2.6, -2.6], "area_angstrom2": 47.4, "formula": "C52Ir12Si54Ti36", "electron_barrier_eV": 0.23, "hole_barrier_eV": 1.99, "interface_energy_J_per_m2": 1.37, "rough_electron_barriers_at_the_semiconductors_upper_and_lower_faces_from_the_field_in_its_middle_eV": [-0.08, 0.53], "k_mesh": [4, 4, 1], "largest_force_eV_per_angstrom": 0.083, "relaxation_settled": true, "thickest_mixed_layer_angstrom": 0.6, "contact_atoms": 48, "contact_atoms_over_3.6_angstrom_from_the_semiconductors": 33, "structure_from_the_learned_potential": {"lattice_angstrom": [[3.079, 6.157, 0.0], [-6.157, 3.079, 0.0], [-0.143, -3.281, 38.997]], "species": ["Ti", "Ti", "Ti", "Ti", "Ti", "Ti", "Ir", "Ir", "Ti", "Ti", "Si", "Si", "Si", "Si", "C", "C", "C", "C", "C", "Si", "Si", "Si", "Si", "Si", "C", "C", "C", "C", "C", "Si", "Si", "Si", "Si", "Si", "C", "C", "C", "C", "C", "Si", "Si", "Si", "Si", "Si", "C", "C", "C", "C", "C", "Si", "Si", "Si", "Si", "Si", "C", "C", "C", "C", "C", "Si", "Si", "Si", "Si", "Si", "C", "C", "C", "C", "C", "Si", "Si", "Si", "Si", "Si", "C", "C", "C", "C", "C", "Si", "Si", "Si", "Si", "Si", "C", "C", "C", "C", "C", "Si", "Si", "Si", "Si", "Si", "C", "C", "C", "C", "C", "Si", "Si", "Si", "Si", "Si", "C", "C", "C", "C", "C", "Si", "Si", "Si", "Si", "Si", "Ti", "C", "C", "Ir", "Ir", "Ti", "Ti", "Ti", "Ti", "Ti", "Ti", "Ir", "Ti", "Ir", "Ti", "Ti", "Ti", "Ti", "Ti", "Ti", "Ir", "Ir", "Ti", "Ti", "Ti", "Ti", "Ir", "Ir", "Ti", "Ti", "Ti", "Ti", "Ti", "Ti", "Ti", "Ti", "Ir", "Ir", "Ti", "Ti"], "cartesian_positions_angstrom": [[-1.401, 7.586, -16.055], [0.16, 2.938, -15.928], [-2.482, 3.348, -14.962], [-3.33, 5.656, -14.903], [-1.747, 1.073, -14.786], [2.005, 4.858, -14.776], [-0.608, 5.316, -14.752], [-5.24, 3.701, -14.666], [-1.516, 7.592, -13.334], [0.003, 3.099, -12.927], [0.319, 5.969, -12.565], [-0.228, 0.148, -12.544], [-2.858, 3.151, -12.512], [-3.418, 6.139, -12.453], [-0.043, 7.676, -11.508], [-3.036, 7.731, -11.475], [-0.026, 1.594, -11.42], [0.038, 4.566, -11.405], [-3.089, 4.629, -11.38], [-1.552, 1.562, -10.372], [-1.514, 4.63, -10.363], [-4.65, 4.624, -10.351], [1.552, 4.609, -10.348], [-1.534, 7.699, -10.336], [1.538, 6.168, -9.271], [-1.554, 3.088, -9.268], [-1.534, 6.163, -9.262], [-4.621, 3.081, -9.261], [-4.605, 6.16, -9.254], [-0.003, 3.082, -8.177], [3.074, 6.163, -8.172], [0.005, 6.162, -8.171], [-3.081, 3.086, -8.168], [-3.074, 6.157, -8.164], [-0.001, 1.545, -7.083], [-0.003, 4.62, -7.083], [-3.078, 1.545, -7.081], [-3.08, 7.7, -7.081], [-3.078, 4.621, -7.076], [-1.54, 1.541, -5.99], [-1.54, 7.699, -5.99], [1.538, 4.619, -5.991], [-4.619, 4.62, -5.99], [-1.538, 4.62, -5.988], [-4.618, 3.08, -4.901], [1.538, 3.08, -4.901], [1.539, 6.158, -4.901], [-1.539, 3.08, -4.9], [-1.54, 6.16, -4.901], [0.0, 6.157, -3.81], [-3.079, 3.079, -3.81], [-3.079, 6.157, -3.81], [0.0, 0.0, -3.81], [0.0, 3.079, -3.81], [-3.079, 1.539, -2.721], [-3.079, 4.618, -2.721], [-3.079, 7.696, -2.721], [0.0, 1.539, -2.721], [0.0, 4.618, -2.721], [1.539, 4.618, -1.633], [-1.539, 1.539, -1.633], [-1.539, 4.618, -1.633], [-1.539, 7.696, -1.633], [-4.618, 4.618, -1.633], [1.539, 6.157, -0.544], [-1.539, 3.079, -0.544], [-1.539, 6.157, -0.544], [-4.618, 3.079, -0.544], [1.539, 3.079, -0.544], [-3.079, 6.157, 0.544], [0.0, 0.0, 0.544], [0.0, 3.079, 0.544], [0.0, 6.157, 0.544], [-3.079, 3.079, 0.544], [-3.079, 7.696, 1.633], [0.0, 1.539, 1.633], [0.0, 4.618, 1.633], [-3.079, 1.539, 1.633], [-3.079, 4.618, 1.633], [-1.539, 4.618, 2.721], [-1.539, 7.696, 2.721], [-4.618, 4.618, 2.721], [1.539, 4.618, 2.721], [-1.539, 1.539, 2.721], [-1.539, 6.157, 3.81], [-4.618, 3.079, 3.81], [1.539, 3.079, 3.81], [1.539, 6.157, 3.81], [-1.539, 3.079, 3.81], [0.003, 3.081, 4.892], [0.001, 6.163, 4.896], [-3.078, 3.072, 4.895], [-3.081, 6.146, 4.89], [-0.0, 0.001, 4.894], [-3.09, 7.68, 5.972], [0.017, 1.551, 5.989], [-0.014, 4.626, 5.995], [-3.066, 1.543, 6.006], [-3.079, 4.601, 6.004], [-1.56, 7.673, 7.047], [1.526, 4.639, 7.056], [-1.5, 1.566, 7.082], [-1.546, 4.603, 7.075], [-4.608, 4.592, 7.09], [1.51, 3.092, 8.112], [1.606, 6.188, 8.129], [-4.656, 3.015, 8.148], [-1.552, 6.137, 8.192], [-1.521, 3.091, 8.288], [-3.175, 6.388, 9.212], [0.109, 6.402, 9.21], [-3.193, 2.635, 9.246], [-6.139, 3.075, 9.312], [0.155, 2.964, 9.41], [-1.692, 4.621, 9.94], [-3.325, 7.759, 10.46], [0.244, 1.428, 10.483], [0.58, 5.093, 11.154], [-3.592, 3.422, 11.453], [-1.421, 7.021, 11.476], [-4.216, 5.886, 11.486], [-1.621, 1.755, 11.527], [-3.054, 9.037, 12.179], [-1.582, 4.399, 12.692], [0.435, 6.227, 13.809], [-2.361, 6.632, 13.868], [-3.492, 2.356, 13.907], [-0.754, 1.994, 13.945], [1.134, 3.945, 13.969], [-4.265, 4.654, 14.063], [-1.531, 4.308, 15.239], [-3.092, 8.885, 15.107], [0.384, 2.367, 16.549], [-1.157, 7.009, 16.455], [0.784, 5.081, 16.482], [-3.858, 3.525, 16.503], [-3.46, 6.246, 16.53], [-1.913, 1.592, 16.464], [-1.536, 4.308, 17.784], [-3.074, 8.919, 17.777], [-0.762, 1.991, 19.07], [-2.305, 6.618, 19.072], [0.394, 6.225, 19.04], [-4.233, 4.688, 19.113], [1.161, 3.925, 19.111], [-3.466, 2.387, 19.043], [-1.538, 4.307, 20.364], [-3.07, 8.916, 20.384], [0.383, 2.368, 21.695], [-1.16, 7.003, 21.594], [0.792, 5.075, 21.648], [-3.856, 3.533, 21.667], [-3.449, 6.24, 21.716], [-1.894, 1.61, 21.582]]}, "structure_relaxed_in_r2scan": {"lattice_angstrom": [[3.079, 6.157, 0.0], [-6.157, 3.079, 0.0], [-0.171, -3.218, 38.941]], "species": ["Ti", "Ti", "Ti", "Ti", "Ti", "Ti", "Ir", "Ir", "Ti", "Ti", "Si", "Si", "Si", "Si", "C", "C", "C", "C", "C", "Si", "Si", "Si", "Si", "Si", "C", "C", "C", "C", "C", "Si", "Si", "Si", "Si", "Si", "C", "C", "C", "C", "C", "Si", "Si", "Si", "Si", "Si", "C", "C", "C", "C", "C", "Si", "Si", "Si", "Si", "Si", "C", "C", "C", "C", "C", "Si", "Si", "Si", "Si", "Si", "C", "C", "C", "C", "C", "Si", "Si", "Si", "Si", "Si", "C", "C", "C", "C", "C", "Si", "Si", "Si", "Si", "Si", "C", "C", "C", "C", "C", "Si", "Si", "Si", "Si", "Si", "C", "C", "C", "C", "C", "Si", "Si", "Si", "Si", "Si", "C", "C", "C", "C", "C", "Si", "Si", "Si", "Si", "Si", "Ti", "C", "C", "Ir", "Ir", "Ti", "Ti", "Ti", "Ti", "Ti", "Ti", "Ir", "Ti", "Ir", "Ti", "Ti", "Ti", "Ti", "Ti", "Ti", "Ir", "Ir", "Ti", "Ti", "Ti", "Ti", "Ir", "Ir", "Ti", "Ti", "Ti", "Ti", "Ti", "Ti", "Ti", "Ti", "Ir", "Ir", "Ti", "Ti"], "cartesian_positions_angstrom": [[-1.354, 7.544, -15.967], [0.211, 2.885, -15.869], [-2.41, 3.315, -15.031], [-3.296, 5.631, -14.972], [-1.649, 0.988, -14.77], [2.024, 4.819, -14.747], [-0.628, 5.316, -14.667], [-5.129, 3.62, -14.584], [-1.516, 7.542, -13.206], [-0.008, 3.096, -12.904], [0.358, 5.95, -12.533], [-0.205, 0.147, -12.507], [-2.852, 3.163, -12.554], [-3.492, 6.124, -12.452], [-0.027, 7.67, -11.511], [-3.037, 7.716, -11.471], [-0.019, 1.571, -11.388], [0.047, 4.578, -11.37], [-3.09, 4.614, -11.387], [-1.544, 1.558, -10.358], [-1.519, 4.627, -10.36], [-4.638, 4.609, -10.341], [1.555, 4.596, -10.326], [-1.525, 7.688, -10.328], [1.541, 6.161, -9.257], [-1.555, 3.086, -9.257], [-1.535, 6.156, -9.251], [-4.618, 3.068, -9.25], [-4.598, 6.146, -9.239], [0.001, 3.079, -8.174], [3.075, 6.156, -8.164], [0.007, 6.154, -8.164], [-3.079, 3.08, -8.162], [-3.072, 6.152, -8.156], [0.003, 1.542, -7.078], [-0.005, 4.613, -7.075], [-3.075, 1.537, -7.074], [-3.08, 7.695, -7.072], [-3.077, 4.615, -7.069], [-1.537, 1.538, -5.988], [-1.538, 7.696, -5.988], [1.538, 4.616, -5.987], [-4.618, 4.618, -5.986], [-1.54, 4.615, -5.984], [-4.618, 3.078, -4.896], [1.538, 3.078, -4.897], [1.538, 6.156, -4.897], [-1.538, 3.076, -4.895], [-1.54, 6.156, -4.897], [0.0, 6.157, -3.81], [-3.079, 3.079, -3.81], [-3.079, 6.157, -3.81], [0.0, 0.0, -3.81], [0.0, 3.079, -3.81], [-3.079, 1.539, -2.721], [-3.079, 4.618, -2.721], [-3.079, 7.696, -2.721], [0.0, 1.539, -2.721], [0.0, 4.618, -2.721], [1.539, 4.618, -1.633], [-1.539, 1.539, -1.633], [-1.539, 4.618, -1.633], [-1.539, 7.696, -1.633], [-4.618, 4.618, -1.633], [1.539, 6.157, -0.544], [-1.539, 3.079, -0.544], [-1.539, 6.157, -0.544], [-4.618, 3.079, -0.544], [1.539, 3.079, -0.544], [-3.079, 6.157, 0.544], [0.0, 0.0, 0.544], [0.0, 3.079, 0.544], [0.0, 6.157, 0.544], [-3.079, 3.079, 0.544], [-3.079, 7.696, 1.633], [0.0, 1.539, 1.633], [0.0, 4.618, 1.633], [-3.079, 1.539, 1.633], [-3.079, 4.618, 1.633], [-1.539, 4.618, 2.721], [-1.539, 7.696, 2.721], [-4.618, 4.618, 2.721], [1.539, 4.618, 2.721], [-1.539, 1.539, 2.721], [-1.539, 6.157, 3.81], [-4.618, 3.079, 3.81], [1.539, 3.079, 3.81], [1.539, 6.157, 3.81], [-1.539, 3.079, 3.81], [0.004, 3.084, 4.894], [0.0, 6.165, 4.9], [-3.079, 3.072, 4.898], [-3.082, 6.148, 4.892], [-0.001, 0.003, 4.896], [-3.087, 7.681, 5.966], [0.016, 1.555, 5.983], [-0.009, 4.628, 5.996], [-3.067, 1.543, 6.006], [-3.078, 4.603, 5.999], [-1.566, 7.683, 7.054], [1.537, 4.635, 7.061], [-1.498, 1.564, 7.086], [-1.545, 4.614, 7.072], [-4.614, 4.599, 7.091], [1.52, 3.092, 8.112], [1.624, 6.182, 8.123], [-4.665, 3.026, 8.144], [-1.564, 6.154, 8.191], [-1.514, 3.096, 8.273], [-3.194, 6.391, 9.258], [0.118, 6.409, 9.183], [-3.199, 2.628, 9.228], [-6.135, 3.085, 9.339], [0.202, 2.98, 9.456], [-1.692, 4.607, 9.854], [-3.339, 7.773, 10.489], [0.233, 1.444, 10.489], [0.531, 5.08, 11.12], [-3.541, 3.464, 11.417], [-1.378, 7.021, 11.526], [-4.245, 5.915, 11.555], [-1.629, 1.78, 11.599], [-3.017, 9.054, 12.207], [-1.534, 4.438, 12.658], [0.432, 6.263, 13.791], [-2.342, 6.664, 13.882], [-3.434, 2.384, 13.887], [-0.68, 2.052, 13.931], [1.17, 3.998, 14.088], [-4.211, 4.684, 14.129], [-1.498, 4.322, 15.212], [-3.049, 8.937, 15.107], [0.424, 2.41, 16.628], [-1.134, 7.028, 16.371], [0.81, 5.113, 16.484], [-3.81, 3.548, 16.503], [-3.416, 6.272, 16.61], [-1.872, 1.615, 16.381], [-1.504, 4.338, 17.794], [-3.029, 8.953, 17.768], [-0.729, 2.014, 19.078], [-2.259, 6.639, 19.081], [0.439, 6.237, 18.964], [-4.205, 4.698, 19.212], [1.212, 3.956, 19.194], [-3.423, 2.414, 18.966], [-1.49, 4.326, 20.374], [-3.035, 8.933, 20.379], [0.405, 2.371, 21.747], [-1.114, 7.017, 21.5], [0.826, 5.07, 21.629], [-3.824, 3.571, 21.651], [-3.406, 6.26, 21.769], [-1.878, 1.631, 21.508]]}}], "notes_on_the_results": {"notes": ["at electron barriers under 0.02 eV the Fermi level is inside r²SCAN's own conduction band, whose electrons may hold the barrier up", "the search could add or remove atoms at the chemical potentials given, as if from a reservoir, and the interface energy includes what that gained; had the two crystals been their only source, with pure elements left over, the same cells would give 1.49 J/m², or less if those elements reacted in turn"]}, "run_times": ["structure search with the learned potential PET-MAD (154 atoms): 685 s on 16 vCPUs (Intel Xeon).", "r²SCAN relaxation in our DFT code (154 atoms): 161 s on 16 vCPUs (Intel Xeon).", "r²SCAN single point in our DFT code (154 atoms): 603 s on 16 vCPUs (Intel Xeon)."]}